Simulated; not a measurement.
{"formula": "InSbS3", "space_group": "Pnma", "property": "point defect", "of": {"defect": "interstitial In"}, "method": {"name": "HSE06 supercell at one k-point, with the atoms relaxed from where r²SCAN+rVV10 left them after a search in PBEsol, and corrected for its size, with r²SCAN+rVV10's changes of energy in a larger supercell of 120 atoms", "program": "VASP 6.6.1, with our DFT code for the band gap and the permittivities, and pydefect 0.10.1 for the correction", "known_error": "This sort of defect wasn't checked systematically, but donors' levels deeper than 0.1 eV were 0.3 eV from measured ones on average, and anion vacancies' 0.5 eV; those tests had no larger supercell and no relaxation in the hybrid."}, "notes": ["Charges from +3 to +1 were calculated, in a supercell of 60 atoms whose images lie 10.1 Å apart. There, at one mean-value k-point, away from Γ, VASP relaxed 22 defect structures with PBEsol, and then, with r²SCAN+rVV10, the best at each charge that the defect held. A relaxation stops, often at its first step in the second functional, once it is predicted to gain under 4 meV more in the first or 8 meV in the second, and that gain is counted. One that runs out of steps may have up to 50 meV left. The size correction (after Kumagai and Oba) uses a static permittivity of 16 to 37 by axis.", "Each charge's spin was chosen in PBEsol, at a k-point that splits degenerate levels, so a higher one may be the true one. Only its likeliest places were calculated, so a lower one may have been missed. Only the nearest neighbours are listed, so longer bonds may be left out.", "The remaining notes are on the crystal's structure and ground state.", "The gap in r²SCAN+rVV10 is typically 20 to 30% too narrow, by our tests."], "caution": "Some of these results are doubtful; see the notes after them.", "structure": {"cell": {"a": 9.325, "b": 3.824, "c": 13.277}, "sites": [["In", "4c", 0.1526, 0.25, 0.0438], ["Sb", "4c", 0.0268, 0.25, 0.6505], ["S", "4c", 0.001, 0.25, 0.8833], ["S", "4c", 0.1587, 0.25, 0.484], ["S", "4c", 0.3094, 0.25, 0.2082]], "relaxed_in": "r²SCAN+rVV10", "starting_structure": "a calculated one from the Materials Project"}, "values": {"host_band_gap_eV": 2.15, "stable_charges": null, "transition_levels": [{"charges": "+3/+1", "above_valence_band_eV": 1.45, "below_conduction_band_eV": 0.69}, {"charges": "+1/0", "above_valence_band_eV": null, "below_conduction_band_eV": null}]}, "ground_state": {"method": "r²SCAN+rVV10", "program": "our DFT code", "energy_above_hull_meV_per_atom": 0, "magnetic_order": "none"}, "notes_on_the_results": {"notes": ["VASP then relaxed the perfect cell and three of the defect's structures in HSE06, on the same lattice but without dispersion forces. The perfect cell's atoms moved by up to 0.05 Å, which gained 0.19 eV, and the defect's structures were given the same moves beforehand. The valence-band top is the perfect cell's highest level, moved by r²SCAN's step from its k-point to the true top. The gap of 2.15 eV is HSE06's by our DFT code on r²SCAN's structure, plus the 0.01 eV by which relaxing widened it at the cell's k-point. These values leave out spin–orbit coupling, which narrows the ground state's gap by 0.03 eV.", "The study in r²SCAN has these doubts. No charge more negative than +1 was calculated. The defect may rearrange again to take more carriers, so which of those are stable isn't known. The hybrid started only from its structures, so a level beside a charge of 0 isn't settled here either.", "With r²SCAN+rVV10, VASP also relaxed the states that are stable or nearly so in a larger supercell, of 120 atoms whose images lie 14.8 Å apart, and corrected them likewise. That changed their energies by −0.06 eV at +3, −0.01 eV at +2 and +0.05 eV at +1. HSE06 wasn't run in that cell, and its energies at those charges are given the same changes.", "As the Fermi level rises through the gap, the defect's charge seems to go from +3 to +1, then 0. (+3/+1) lies 1.45 eV above the valence-band top and 0.69 eV below the conduction-band bottom. It takes more than one electron at once (negative U), and there the charge +2 lies 0.24 eV higher. (+1/0) is shallow: no supercell had that charge, and a hydrogen-like model with a calculated band mass of 0.45 free-electron masses binds it by under 0.01 eV. No negative state was found to be stable in the gap.", "Counting from the valence-band top, the study from r²SCAN+rVV10's energies, in HSE06's gap of 2.14 eV on r²SCAN's structure, has (+3/+1) at 1.38 eV; (+1/0) shallow, under 0.01 eV from the conduction-band bottom by a hydrogen-like model. Not all of that study's levels are settled.", "At a charge of +3, it has 4 S at 2.38 to 2.45 Å. At a charge of +1, it has 5 S at 2.65 to 3.10 Å and 1 Sb at 2.94 Å.", "The defect's own relaxation in HSE06 gained 0.05 eV at +3, 0.02 eV at +2 and 0.02 eV at +1.", "The following capture's numbers are only for information, and aren't settled, since one of its two states isn't counted as stable. At a charge of +1 the defect can capture a hole from the valence-band top, which frees 1.21 eV. The atoms then move, by 10.3 amu^½ Å in mass-weighted distance, and give 0.39 eV to phonons, so the emission peaks at 0.82 eV. Of that relaxation, 0.09 eV is the correction for the cell's size, mostly for the ions' polarisation beyond it. The motion and its forces are only those within the cell. By the forces that set off that motion, the phonons' mean energy is 24 meV, and so the Huang–Rhys factor is 16. That makes the band 0.23 eV wide at half its height in the cold, and 0.34 eV at 300 K. The two states' parabolas cross 0.44 eV up, which is the classical barrier to capture without light. Any error in HSE06's gap passes into these energies. This capture is at the level (+2/+1), 1.21 eV above the valence-band top and 0.94 eV below the conduction-band bottom. That isn't among the levels above, since the state at a charge of +2 misses being stable by 0.24 eV where it comes nearest. In that state, with one unpaired electron and 36% of the atoms' spin on one In, it has 5 S at 2.53 to 2.87 Å and 1 Sb at 2.95 Å.", "At a charge of +1 at least one starting structure didn't settle, or rearranged the whole cell, and is left out. No run was made at a charge of 0, so a deeper state there isn't ruled out. No run was made at a negative charge, since the search stops where PBEsol shows no level of the defect's own for more electrons, so such a state isn't ruled out.", "The remaining notes are on the crystal's structure and ground state.", "Learned potentials relaxed some other structures of this formula and put them higher, and DFT didn't calculate them, so one may still be lower."]}, "run_times": {"this_property": ["Our DFT code, r²SCAN single point, 2 runs (20 atoms): 11 s (20 k-points) and 27 s (84 k-points) on 4 vCPUs (AMD EPYC).", "Our DFT code, r²SCAN single point with band energies, 2 runs (20 atoms, 20 k-points): 8 s (bands at 24 k-points) and 14 s (bands at 67 k-points) on 16 vCPUs (AMD EPYC).", "Our DFT code, r²SCAN single point with band energies (20 atoms, 48 k-points, bands at 4 k-points): 20 s on 4 vCPUs (AMD EPYC).", "Our DFT code, HSE06 single point with band energies (20 atoms, 24 k-points, bands at 7 k-points): 4.7 min on 16 vCPUs (AMD EPYC).", "Our DFT code, r²SCAN DFPT Γ-point phonons, permittivity and Born charges with their ground state (20 atoms, 36 k-points, further k-points of its own for the field's response): 95 s on 16 vCPUs (AMD EPYC).", "pydefect, finite-size charge corrections, 33 runs: 2 to 4 s each on 4 vCPUs, summing to 85 s.", "Its runs, timed or not, include those on the perfect crystal, and the semilocal search for the defect's structures."]}}